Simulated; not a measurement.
{"step": "C–C + H₂S → C–SH + H–C", "site": "one of the stack's own C–C bonds", "place": "1.1 Å into the 4H-SiC from interface 1, the Si face, (0001), of 4H-SiC under SiO₂", "stack": "SiO₂ on the polar faces of 4H-SiC (model 4)", "series": ["the reactions of one bond (at C155–C169, one of the stack's own C–C bonds) in a stack of SiO₂ on the polar faces of 4H-SiC (model 4), by the reagent"], "model": "The clean cell has 280 atoms and is 11.1 × 11.1 Å in the plane. It repeats 15 Å of 4H-SiC and 11 Å of amorphous SiO₂, with no vacuum. In the plane the 4H-SiC has r²SCAN's lattice constant (a = 3.078 Å). The film is one small, fully bonded network of about 2.3 g/cm³, which stands in for the glass. Interface 1 has 11 Si–O bonds to the film, with one C adatom on a hollow between three Si (the H3 site) and one C atom on a Si site of the top plane. Interface 2 has six C–Si and three C–O bonds to the film. The cell is one of 48 networks that were annealed by switching bonds under a model of springs, with eight H atoms on chosen sorts of site. The learned potential PET-MAD relaxed the lowest, and r²SCAN chose among eight for a low energy, a clean gap, a small field in the channel and a usual density. The cell was aged until 47 anneals and pushes with PET-MAD proposed nothing that r²SCAN put 0.01 eV lower. r²SCAN then relaxed its atoms and its period. A real interface has many local structures, and this is only one.", "method": "Plane-wave PAW DFT in our DFT code, with waves that fade out about a cutoff of 510 eV and end at 561, the one k-point (¼, ¼, ¼) and 0.01 eV of Gaussian smearing. A model of springs sketched routes for this step, with its possible partners and the sides from which they meet. A learned potential followed those, and proposed 2 routes. The meta-GGA r²SCAN took a single point at each one's top, and relaxed the ends of the lowest 1, with all atoms free in a fixed lattice. It ran a climbing-image nudged elastic band of five inner images on 1 of them. The screened hybrid HSE06 then relaxed that route's ends and band again. The values in the double range-separated hybrid HISS are single points on HSE06's structures. The values in r²SCAN+rVV10 and the GGA RPBE are single points on r²SCAN's structures. The periodic images of each stage's fitted dipole are removed by this study's own model of layered dielectrics. Every functional's start, top and end were solved with a search for lower electronic states. This is one step at one site of one model, and another mechanism can be lower. The energies have no vibrations, tunnelling or temperature.", "known_errors": "Against 10 measured activation energies of H₂'s reaction with dangling bonds and of the H's loss, with zero-point terms, HSE06 was 0.35 eV off on average (16% of their size). That missed our marks, but beat predicting no change between like cases. The others' mean misses were: HISS 0.36 eV (17%), r²SCAN 0.39 eV (18%). At the Si and Ge of a channel, its barriers counted from H₂ in the gas were on average 0.33 eV too low (21%), and its energies to free an H atom 0.48 eV too high (18%). Some of the measured barriers count from H₂ dissolved in the oxide, which could move that first error by 0.1 eV (6%) either way. Those are all in Si, SiGe, SiC or SiO₂, and no other material's, passivant's or step's energy was checked. In 162 cases drawn at random, a wider search from another seed found a top over 0.1 eV lower in r²SCAN for 11, by up to 1.05 eV (65% of its barrier). In 124 cases, VASP's r²SCAN barrier on the same structures differed by 0.01 eV on average (0.9%).", "notes": ["In HSE06 and r²SCAN the program warned that an end may lie above its minimum, which would make the barrier from it too low.", "In HSE06 the path passes a well of at least 1.84 eV, so it is more than one step, and only one of its tops was climbed.", "In HSE06 the path dips at least 1.33 eV under its end on that side of the top, so the barrier from that dip is higher.", "In r²SCAN the path passes a well of at least 2.27 eV, so it is more than one step, and only one of its tops was climbed.", "In r²SCAN the path dips at least 1.42 eV under its end on that side of the top, so the barrier from that dip is higher."], "conventions": "The reaction energy is the end's less the start's. Each is this route's own local minimum, with the reactants or the products side by side, and their lowest form can lie well under it. Atoms keep their numbers in the clean stack, but for added ones and the site's own H, which follow those, and z runs across the layers. Each near atom is given in one periodic image, so a bond may cross the cell's edge. An IAO charge is an atom's charge in our DFT code's intrinsic atomic orbitals.", "bonds_in_HSE06": {"broken": ["C155–C169", "S281–H283"], "formed": ["C155–H283", "C169–S281"]}, "barrier_eV": {"HSE06": 3.13, "HISS": 3.39, "r²SCAN": 3.05, "r²SCAN+rVV10": 3.02, "RPBE": 2.93}, "reverse_barrier_eV": {"HSE06": 1.76, "HISS": 2.08, "r²SCAN": 1.6, "r²SCAN+rVV10": 1.54, "RPBE": 1.38}, "reaction_energy_eV": {"HSE06": 1.37, "HISS": 1.31, "r²SCAN": 1.45, "r²SCAN+rVV10": 1.48, "RPBE": 1.55}, "eV over the neutral site alone and H₂S in the gas": {"start": {"HSE06": 1.7, "HISS": 1.55, "r²SCAN": 1.38, "r²SCAN+rVV10": 0.98, "RPBE": 2.5}, "top": {"HSE06": 4.83, "HISS": 4.95, "r²SCAN": 4.43, "r²SCAN+rVV10": 4.0, "RPBE": 5.42}, "end": {"HSE06": 3.07, "HISS": 2.87, "r²SCAN": 2.83, "r²SCAN+rVV10": 2.46, "RPBE": 4.05}}, "agreement_of_the_functionals": {"spread_of_the_barrier": "0.46 eV, or 15% of HSE06's barrier", "all_give_the_reaction_energy_one_sign": true}, "paths": {"HSE06": {"distance_along_it_angstrom": [0.0, 1.66, 3.48, 5.66, 6.68, 8.89, 10.99], "uncorrected_energy_eV": [0.0, 0.1, 3.13, 0.04, 0.18, 1.87, 1.37], "lengths_angstrom": {"C155–C169": [1.64, 1.64, 1.64, 1.64, 1.64, 2.65, 2.89], "C155–H283": [4.75, 3.54, 2.14, 2.18, 2.14, 1.1, 1.07], "C169–S281": [3.59, 3.5, 3.08, 3.38, 3.63, 3.12, 1.86], "S281–H283": [1.32, 1.33, 1.88, 2.4, 2.67, 3.76, 3.34]}}, "r²SCAN": {"distance_along_it_angstrom": [0.0, 3.28, 5.58, 6.25, 7.05, 8.86, 11.08], "uncorrected_energy_eV": [0.0, 3.05, 0.03, 0.11, 0.16, 2.3, 1.45], "lengths_angstrom": {"C155–C169": [1.65, 1.65, 1.65, 1.65, 1.65, 2.44, 2.88], "C155–H283": [4.76, 2.18, 2.19, 2.19, 2.17, 1.39, 1.07], "C169–S281": [3.59, 3.1, 3.35, 3.61, 3.61, 2.98, 1.88], "S281–H283": [1.33, 1.88, 2.37, 2.65, 2.64, 3.18, 3.34]}}}, "hydrogen's_vibrations_in_r²SCAN": {"moving_atoms_with_all_others_held": ["H283"], "harmonic_modes_per_cm": {"start": [501, 953, 2757], "top": ["1419i", 910, 2086], "end": [672, 1066, 3187]}, "zero_point_energy_to_add_eV": {"barrier": {"H": -0.075, "D": -0.053}, "reverse_barrier": {"H": -0.12, "D": -0.085}, "reaction_energy": {"H": 0.044, "D": 0.031}}}, "rates": {"about": "Estimates as (kT/h) exp(−barrier/kT), with any zero-point term above, and with no entropy or tunnelling. They are for atoms that already lie as at that end, so the supply of a reactant isn't in them. A barrier under 0.15 eV has none, nor has a path with no top between its ends, or an end that is held or that lies over a dip. The isotope ratio is from the harmonic partition functions of the modes above. An error of 0.1 eV is a factor of 18 at 125 °C, and of 6 at 400 °C.", "forward at 125 °C": {"log10_per_second": {"HSE06": -25.8, "HISS": -29.0, "r²SCAN": -24.7, "r²SCAN+rVV10": -24.4, "RPBE": -23.2}, "spread_in_decades": 5.8, "rate_over_that_with_D_for_every_moving_H": 2.2}, "forward at 400 °C": {"log10_per_second": {"HSE06": -9.7, "HISS": -11.7, "r²SCAN": -9.1, "r²SCAN+rVV10": -8.9, "RPBE": -8.2}, "spread_in_decades": 3.5, "rate_over_that_with_D_for_every_moving_H": 1.8}}, "electrons_in_HSE06": {"gap of 4H-SiC, eV": 3.13, "start": {"iao_charges": {"S281": -0.15, "H282": 0.12, "H283": 0.1, "C155": -0.79, "C169": -0.1}, "localised orbitals over the valence edge of 4H-SiC": [{"eV": -0.29, "spin": "both", "filling": 1.0, "largest_shares": {"S281": 0.58}}]}, "top": {"iao_charges": {"S281": -0.43, "H282": 0.12, "H283": 0.27, "C155": -0.79, "C169": -0.11}, "localised orbitals over the valence edge of 4H-SiC": [{"eV": 0.08, "spin": "both", "filling": 1.0, "largest_shares": {"S281": 0.56}}, {"eV": 0.33, "spin": "both", "filling": 1.0, "largest_shares": {"S281": 0.4, "C169": 0.11, "H183": 0.08, "H282": 0.06}}]}, "end": {"iao_charges": {"S281": 0.02, "H282": 0.1, "H283": 0.2, "C155": -1.07, "C169": -0.21}, "localised orbitals over the valence edge of 4H-SiC": [{"eV": 0.17, "spin": "both", "filling": 1.0, "largest_shares": {"S281": 0.46}}]}}, "ends_in_HSE06": {"start": [{"atom": "S281", "bonds_angstrom": {"H283": 1.325, "H282": 1.329}, "bond_angles_degrees": [92.3]}, {"atom": "H282", "bonds_angstrom": {"S281": 1.329}}, {"atom": "H283", "bonds_angstrom": {"S281": 1.325}}, {"atom": "C155", "bonds_angstrom": {"C169": 1.643, "Si173": 1.914, "Si140": 1.924, "Si172": 1.934}, "bond_angles_degrees": [103.1, 104.4, 106.5, 110.0, 115.1, 116.5]}, {"atom": "C169", "bonds_angstrom": {"H183": 1.09, "C153": 1.636, "C155": 1.643, "C152": 1.645}, "bond_angles_degrees": [104.4, 105.2, 105.3, 113.2, 113.7, 113.9]}], "end": [{"atom": "S281", "bonds_angstrom": {"H282": 1.339, "C169": 1.863}, "bond_angles_degrees": [92.4]}, {"atom": "H282", "bonds_angstrom": {"S281": 1.339}}, {"atom": "H283", "bonds_angstrom": {"C155": 1.069}}, {"atom": "C155", "bonds_angstrom": {"H283": 1.069, "Si173": 1.828, "Si140": 1.847, "Si172": 1.849}, "bond_angles_degrees": [88.4, 104.1, 112.6, 113.9, 116.4, 117.0]}, {"atom": "C169", "bonds_angstrom": {"H183": 1.061, "C152": 1.597, "C153": 1.619, "S281": 1.863}, "bond_angles_degrees": [87.3, 107.4, 108.2, 114.2, 114.4, 119.9]}]}, "near_atoms_in_HSE06_angstrom": {"start": {"H283": [0.22, -1.46, 2.46], "H183": [-0.37, 0.1, -0.23], "C169": [-0.36, 0.09, -1.32], "S281": [-0.98, -1.3, 1.93], "C155": [1.17, 0.52, -1.74], "H282": [-1.16, -2.61, 1.79], "C152": [-0.74, -1.46, -1.71], "C153": [-1.5, 1.17, -1.79], "Si172": [2.6, -0.62, -1.1], "O233": [1.54, 2.42, 0.42], "Si173": [1.69, 2.29, -1.21], "Si177": [0.51, -2.85, -1.14], "O246": [0.67, -3.1, 0.47], "O280": [1.52, 0.4, 2.59], "O225": [-3.31, 0.49, 0.48], "Si192": [2.68, -0.62, 2.14], "Si166": [-2.52, -2.08, -1.25], "O249": [-0.84, 1.65, 2.84], "Si167": [-3.28, 0.79, -1.15], "O264": [-2.93, -2.14, 0.36], "O226": [2.19, -2.13, 2.43], "Si190": [0.44, 1.02, 3.63], "Si140": [1.34, 0.57, -3.66], "Si214": [-3.84, -0.95, 1.04], "Si137": [-0.77, -1.61, -3.65], "Si202": [1.86, -3.42, 1.51], "Si138": [-1.61, 1.3, -3.69], "C124": [-0.34, 0.08, -4.33], "O229": [-0.24, -0.1, 4.54], "C160": [4.31, -0.11, -1.72], "O271": [-3.83, -1.03, 2.63], "C161": [3.44, 2.79, -1.81], "O252": [-0.07, -2.71, 4.48], "Si194": [-0.87, -1.45, 5.11]}, "top, those over 0.1 Å from the start": {"H283": [0.0, 0.0, 0.0], "H183": [-0.88, -0.03, -0.15], "S281": [-0.79, -0.58, 1.6], "H282": [-0.59, -1.85, 1.28], "O280": [1.68, 0.57, 2.69], "O249": [-0.83, 1.79, 2.97], "O226": [2.07, -2.07, 2.42], "O271": [-3.73, -1.05, 2.64], "O252": [-0.15, -2.7, 4.33]}, "end, those over 0.1 Å from the start": {"H283": [0.62, 0.49, -1.81], "H183": [0.09, 0.14, -0.73], "C169": [-0.92, -0.13, -0.92], "S281": [-1.16, -0.21, 0.93], "C155": [1.66, 0.7, -1.9], "H282": [-0.2, -1.13, 1.07], "C152": [-0.9, -1.56, -1.64], "C153": [-1.66, 1.12, -1.64], "Si172": [2.72, -0.59, -1.11], "Si173": [1.83, 2.4, -1.25], "O246": [0.54, -2.98, 0.52], "O280": [1.5, 0.53, 2.54], "O225": [-3.62, 0.51, 0.47], "Si166": [-2.61, -2.19, -1.24], "O249": [-0.9, 1.8, 3.02], "Si167": [-3.44, 0.79, -1.15], "O264": [-2.99, -2.27, 0.36], "O226": [2.05, -2.04, 2.43], "Si140": [1.47, 0.62, -3.74], "Si202": [1.77, -3.34, 1.52], "O229": [-0.27, -0.2, 4.34], "O271": [-3.71, -1.07, 2.63], "C161": [3.52, 2.88, -1.84], "O252": [-0.19, -2.74, 4.36]}}, "in_a_second_code_eV": {"about": "r²SCAN single points on the same structures, over the start and uncorrected.", "VASP 6.6.1": {"top": 3.05, "end": 1.45}, "our DFT code": {"top": 3.05, "end": 1.45}}, "run_times": ["r²SCAN relaxation in our DFT code (280 atoms): 35 s on 16 vCPUs (AMD EPYC).", "r²SCAN single point with a search for lower states in our DFT code, 4 runs (280 to 283 atoms): 112 to 213 s each on 16 vCPUs (AMD EPYC, AMD EPYC 9755).", "searches for saddles and their ends with a learned potential, and not DFT (283 atoms): 64 s on one shared H100.", "r²SCAN single point in our DFT code, 2 runs (283 atoms): 109 to 113 s each on 16 vCPUs (Intel Xeon).", "r²SCAN relaxation of a reaction's end in our DFT code, 4 runs (283 atoms): 108 to 164 s each on 16 vCPUs (AMD EPYC, Intel Xeon, Intel Xeon 6975P-C).", "r²SCAN elastic band in our DFT code (283 atoms): 1,840 s on 16 vCPUs (Intel Xeon).", "HSE06 relaxation in our DFT code (280 atoms): 266 s on 16 vCPUs (AMD EPYC).", "HSE06 single point with a search for lower states in our DFT code (280 atoms): 32 s on one H200.", "HSE06 relaxation of a reaction's end in our DFT code, 2 runs (283 atoms): 314 to 385 s each on 16 vCPUs (AMD EPYC 9755, Intel Xeon 6975P-C).", "HSE06 elastic band in our DFT code (283 atoms): 5,646 s on 32 vCPUs (Intel Xeon).", "HSE06 single point with a search for lower states in our DFT code, 3 runs (283 atoms): 30 to 32 s each on one H100.", "HISS single point with a search for lower states in our DFT code, 3 runs (283 atoms): 46 to 53 s each on one H100.", "HISS single point with a search for lower states in our DFT code (280 atoms): 51 s on one H200.", "RPBE single point with a search for lower states in our DFT code, 4 runs (280 to 283 atoms): 58 to 180 s each on 16 vCPUs (AMD EPYC, AMD EPYC 9755, Intel Xeon 6975P-C).", "r²SCAN+rVV10 single point with a search for lower states in our DFT code, 4 runs (280 to 283 atoms): 80 to 132 s each on 16 vCPUs (AMD EPYC, Intel Xeon).", "r²SCAN displacements of hydrogen in our DFT code, 3 runs (283 atoms): 179 to 223 s each on 16 vCPUs (AMD EPYC 9755, Intel Xeon 6975P-C)."]}